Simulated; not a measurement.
{"step": "CHCHCCHC* + O* → CCHCCHC* + OH*", "face": "Rh(111)", "about": "Part of a network of reactions for the thermal atomic layer deposition of Rh on itself. The slab was cut from the crystal at rev-vdW-DF2's lattice (a = 3.811 Å), and is 6.6 Å thick, with its lowest 50% of atoms held. In rev-vdW-DF2's tests of this slab with Cl, CO and an adatom, a finer k-mesh than the energies' moved an energy of adsorption by up to 0.01 eV (0.6%), a wider cell (where the site was the same) by 0.04 eV (2.1%), and more held layers by 0.06 eV (3.0%), where the percentages are of those energies' mean size. The clean slab has no moment in rev-vdW-DF2, but r²SCAN+rVV10 has a magnetic state that is 3 meV an atom lower, which isn't used.", "method": "Plane-wave PAW DFT in our DFT code. rev-vdW-DF2 made the structures and vibrations, from starts that learned potentials proposed, and r²SCAN+rVV10, optB88-vdW and RPBE are single points on those structures. optB88-vdW is close kin to rev-vdW-DF2, so their agreement shows little, and RPBE has no dispersion, so it binds large fragments too weakly. A star marks what is adsorbed. Each fragment is alone in its cell on a clean face, where a film that grows is crowded and rough. Energies are electronic, with no zero-point energy unless they say so. The slab is Rh64, with its lowest 32 atoms held, in a cell of 1.01 nm² by 22.5 Å, with a dipole correction. Its k-mesh is 2×2 shifted for structures and 3×3 shifted for energies, which are extrapolated from a Gaussian smearing of 0.2 eV. Each energy had a search for lower electronic states. rev-vdW-DF2's also tested for a magnet, and the other methods have spin only where it found one. Wavenumbers are with the slab held still, so by the reduced mass the stretch of a bond to one of its atoms is too low, by up to about half where that atom is much the lighter. Reactants and products are each at their lowest found, and apart, from runs that aren't among those timed here. Atoms count as bonded within 1.22 times the sum of their covalent radii plus 0.1 Å, and hollows of different stacking aren't told apart.", "search": "The learned potential PET-MAD began 18 scans and 40 guesses with the bonds half made, and refined the lowest, which it also tried at 24 other places. Another learned potential climbed from 32 copies of the lowest tops. DFT tried 2 of the lowest paths, and a lower one may exist. Moves between sites and conformers are taken to be faster than the step. One calculator jumped between all these structures, which is the likely cause of any warning on its trajectory's energy.", "known_errors": ["Against 15 barriers of small molecules on Ru, Rh, Ir and NiAl, derived from measurements (three are those of functionals that match molecular beams, one of them RPBE), the mean absolute error was 0.41 eV (46% of the mean size) in rev-vdW-DF2, 0.50 (55%) in r²SCAN+rVV10, 0.35 (39%) in optB88-vdW and 0.16 (18%) in RPBE. On average rev-vdW-DF2 put the 7 from the gas 0.56 eV (77%) too low, the 5 splittings on the surface 0.29 eV (31%) too low and the 3 recombinations 0.28 eV (22%) too high. In rev-vdW-DF2, 29 differences between them of over 0.2 eV (0.87 on average) were 58% off, and 86% had the right sign. So rev-vdW-DF2 missed our pass mark (0.2 eV and 25%, with differences under 50% off and 85% right in sign). RPBE met it. Trends between faces are barely tested. No measured case had a halogen, a precursor or a large ligand, or was on Mo or a silicide.", "A random 162 steps were searched again on PET-MAD alone, about three times as hard and from another seed. In rev-vdW-DF2 its top was over 0.1 eV lower (about 14% of a typical barrier) in 24, and that much higher in 11. Only 10 of the lower ones were converged saddles that lead to the products, and those were at most 0.5 eV lower.", "As a test of the program alone, VASP made r²SCAN+rVV10 single points on the same structures for 1099 steps of smaller fragments without spin. Its barriers differed from our DFT code's by a mean 0.004 eV (0.6% of their mean size), and by at most 0.03."], "outcome": "The top is a saddle that was converged on DFT's forces, with a negative curvature along its mode. DFT relaxations from its two sides gave the structures before and after it. Those could stop at 0.05 eV/Å, so either may be a shelf and no true minimum.", "top_above_the_reactants_eV": {"rev-vdW-DF2": 1.69, "r²SCAN+rVV10": 1.81, "optB88-vdW": 1.75, "RPBE": 1.75, "range": "0.12 eV, 7% of their mean size (0.12 eV without RPBE)"}, "reaction_energy_eV": {"rev-vdW-DF2": 0.59, "r²SCAN+rVV10": 0.55, "optB88-vdW": 0.63, "RPBE": 0.64, "range": "0.09 eV, 15% of their mean size (0.08 eV without RPBE)", "signs": "agree"}, "rates": {"about": "By transition-state theory, at kT/h over the highest in free energy of the top and the two sides, with no tunnelling, diffusion or count of equivalent paths. Where two fragments meet, a constant is per site, and is to be multiplied by both coverages. The adsorbate's atoms vibrate harmonically on a rigid slab, with imaginary modes and those under 50 cm⁻¹ raised to that, which understates the entropy of what is loosely bound.", "°C": [200, 300, 400], "forward": {"rev-vdW-DF2_zero_point_change_to_the_top_eV": -0.15, "rev-vdW-DF2_prefactor_over_the_top_at_300_°C_per_s": "1.3e+13", "log10_rate_constant_per_s": {"rev-vdW-DF2": [-3.3, -0.4, 1.7], "r²SCAN+rVV10": [-4.5, -1.4, 0.8], "optB88-vdW": [-3.9, -0.9, 1.2], "RPBE": [-4.0, -0.9, 1.2], "range": [1.2, 1.0, 0.9], "range_without_RPBE": [1.2, 1.0, 0.9]}}, "backward": {"rev-vdW-DF2_zero_point_change_to_the_top_eV": -0.11, "rev-vdW-DF2_prefactor_over_the_top_at_300_°C_per_s": "5.7e+12", "log10_rate_constant_per_s": {"rev-vdW-DF2": [2.2, 4.0, 5.3], "r²SCAN+rVV10": [0.6, 2.7, 4.2], "optB88-vdW": [2.1, 3.9, 5.3], "RPBE": [2.1, 4.0, 5.3], "range": [1.6, 1.3, 1.1], "range_without_RPBE": [1.6, 1.3, 1.1]}}}, "in_rev-vdW-DF2": {"apart": {"CHCHCCHC*": "C to 3 Rh (×2); C to 1 Rh (×2); C to 2 Rh", "O*": "O to 3 Rh", "CCHCCHC*": "C to 3 Rh (×3); C to 1 Rh (×2)", "OH*": "O to 3 Rh"}, "along_the_path": {"before": {"eV_against_the_top_on_the_structures_mesh": -1.37, "parting_C7–H8_Å": 1.1, "forming_H8–O9_Å": 2.33, "bonded": "C to 3 Rh (×2); C to 1 Rh (×2); C to 2 Rh; O to 3 Rh"}, "top": {"eV_against_the_top_on_the_structures_mesh": 0.0, "parting_C7–H8_Å": 1.43, "forming_H8–O9_Å": 1.2, "bonded": "C to 3 Rh; C to 1 Rh (×2); C to 2 Rh (×2); O to 2 Rh"}, "after": {"eV_against_the_top_on_the_structures_mesh": -0.73, "parting_C7–H8_Å": 2.41, "forming_H8–O9_Å": 0.98, "bonded": "C to 3 Rh (×3); C to 1 Rh (×2); O to 2 Rh"}}, "at_the_top": {"bonds_to_the_slab_Å": {"C1–Rh(s)": [1.94, 2.0, 2.03], "C2–Rh(s)": [2.2], "C4–Rh(s)": [2.01, 2.31], "C5–Rh(s)": [2.22], "C7–Rh(s)": [1.95, 2.16], "O9–Rh(s)": [2.01, 2.07]}, "own_bonds_Å": {"C1–C2": 1.44, "C2–H3": 1.1, "C2–C4": 1.44, "C4–C5": 1.46, "C5–H6": 1.1, "C5–C7": 1.42, "H8–O9": 1.2}, "bader_charge_e": -1.24, "bader_charges_e": {"C1": -0.32, "C2": -0.05, "H3": 0.07, "C4": -0.16, "C5": -0.07, "H6": 0.06, "C7": -0.37, "H8": 0.44, "O9": -0.85}, "work_function_eV": {"clean": 5.43, "with_it": 5.03}, "d_band_centre_of_the_bonded_atoms_when_clean_eV": -1.77, "largest_move_of_a_slab_atom_Å": 0.17, "wavenumbers_cm-1": "1491i 167 232 270 278 332 377 403 431 463 472 487 528 586 630 807 839 1036 1095 1110 1151 1180 1274 1281 1340 2979 3017", "structure_Å": "C1 0.00 0.00 1.23; C2 -0.79 -0.83 2.10; H3 -1.33 -0.44 2.97; C4 -0.95 -2.19 1.66; C5 -1.96 -3.10 2.17; H6 -2.55 -2.82 3.05; C7 -2.09 -4.40 1.61; H8 -2.82 -5.59 1.93; O9 -3.53 -6.50 1.62; Rh(s) -1.51 -0.64 0.03; Rh(s) -0.12 1.68 0.16; Rh(s) 1.38 -0.66 0.04; Rh(s) 0.03 -2.95 0.07; Rh(s) -2.83 -3.00 0.14; Rh(s) -1.28 -5.25 0.06; Rh(s) -2.73 -7.58 0.12; Rh(s) -4.21 -5.35 0.05"}}, "run_times": ["a search for a fragment's poses with the learned potential PET-MAD (72 atoms): 355 s on 16 vCPUs (AMD EPYC).", "a search for a step's saddles with the learned potential PET-MAD (73 atoms): 947 s on 16 vCPUs (AMD EPYC).", "rev-vdW-DF2 search for a saddle and its ends in our DFT code, with the learned potential PET-MAD choosing the steps (73 atoms): 1,426 s on 16 vCPUs (Intel Xeon).", "rev-vdW-DF2 relaxation of a slab in our DFT code (64 atoms): 27 s on 16 vCPUs (AMD EPYC).", "rev-vdW-DF2 single point on a slab in our DFT code, with a search for lower electronic states, 3 runs (64 to 73 atoms): 21 to 919 s each on 16 vCPUs (AMD EPYC, Intel Xeon).", "r²SCAN+rVV10 single point on a slab in our DFT code, with a search for lower electronic states, 2 runs (64 to 73 atoms): 103 to 351 s each on 16 vCPUs (AMD EPYC).", "optB88-vdW single point on a slab in our DFT code, with a search for lower electronic states, 2 runs (64 to 73 atoms): 43 to 136 s each on 16 vCPUs (AMD EPYC).", "RPBE single point on a slab in our DFT code, with a search for lower electronic states, 2 runs (64 to 73 atoms): 26 to 39 s each on 16 vCPUs (AMD EPYC).", "searches for saddles and their ends with a learned potential, and not DFT (73 atoms): 10 s on one shared H100.", "rev-vdW-DF2 force constants of an adsorbate by finite differences in our DFT code, 2 runs (73 atoms): 500 to 1,034 s each on 16 vCPUs (AMD EPYC, Intel Xeon)."]}